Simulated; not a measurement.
{"formula": "BaAl(BO3)F2", "space_group": "P-62c", "property": "point defect", "of": {"defect": "V on Al's site"}, "method": {"name": "r²SCAN supercell at one k-point, searched from several starting structures in PBEsol, relaxed in VASP, given its energies by single points in our DFT code, corrected for its size, and set against HSE06's band edges", "program": "VASP 6.6.1 for the supercells' structures, with our DFT code for their energies, our DFT code for the band edges and the permittivity, and pydefect 0.10.1 for the correction", "known_error": "Twenty-nine levels of Ti to Cu, nearly all in tetrahedral semiconductors, were 0.2 eV from measured ones on average, but both in gaps of over 3.5 eV were 0.8 too high; formation energies were 0.5 eV off for Schottky and Frenkel pairs, nearly all in halides, and a like calculation of neutral oxygen vacancies was 0.8 eV off. All those tests but the oxygen vacancies' had VASP's energies for the supercells, and not our DFT code's. The cells weren't relaxed again in our DFT code, which would usually change the energies only slightly. A capture's relaxation and emission peak are more sensitive to that."}, "notes": ["Charges from +2 to −2 were calculated, in a supercell of 64 atoms whose images lie 9.8 Å apart. There, at one mean-value k-point, away from Γ, VASP relaxed 27 defect structures with PBEsol, and then, with r²SCAN, the best at each charge that the defect held. A relaxation stops, often at its first step in the second functional, once it is predicted to gain under 4 meV more in the first or 8 meV in the second, and that gain is counted. One that runs out of steps may have up to 50 meV left. The size correction (after Kumagai and Oba) uses a static permittivity of 8.7 to 9.3 by axis.", "The remaining notes are on the crystal's structure and ground state.", "The gap in r²SCAN is typically 20 to 30% too narrow, by our tests."], "caution": "Some of these results are doubtful; see the notes after them.", "values": {"host_band_gap_eV": 8.3, "stable_charges": [2, 1, 0, -1, -2], "transition_levels": [{"charges": "+2/+1", "above_valence_band_eV": 1.97, "below_conduction_band_eV": 6.34}, {"charges": "+1/0", "above_valence_band_eV": 3.52, "below_conduction_band_eV": 4.79}, {"charges": "0/-1", "above_valence_band_eV": 5.8, "below_conduction_band_eV": 2.5}, {"charges": "-1/-2", "above_valence_band_eV": 8.07, "below_conduction_band_eV": 0.23}], "formation_energy_with_fermi_level_at_valence_band_top_eV": {"+2": -4.91, "+1": -2.95, "0": 0.57, "-1": 6.37, "-2": 14.44}, "formation_energy_with_fermi_level_in_mid_gap_eV": 0.57, "growth_for_these_energies": {"favours_the_defect": "most", "chemical_potentials_from_elements_at_0_K_eV": {"V": -2.83, "Al": -4.62}, "in_equilibrium_with": ["solid BaF₂ from the Materials Project", "solid Ba₃B₆O₁₁F₂ from the Materials Project", "solid Ba₃Al₂F₁₂ from the Materials Project", "solid V₃BO₆ from the Materials Project"]}, "unpaired_electrons": {"+2": 0, "+1": 1, "0": 2, "-1": 3, "-2": 4}, "capture_of_a_carrier": {"charge_before": 1, "captures": "electron", "zero_phonon_line_eV": 4.79, "relaxation_energy_eV": 1.3, "mean_phonon_energy_meV": 96, "huang_rhys_factor": 13.6, "classical_barrier_to_nonradiative_capture_eV": 2.33, "emission_peak_if_radiative_eV": 3.49, "emission_width_at_300_K_eV": 0.85}}, "structure": {"cell": {"a": 4.887, "c": 9.373}, "sites": [["Ba", "2a", 0, 0, 0], ["Al", "2c", "1/3", "2/3", 0.25], ["B", "2d", "2/3", "1/3", 0.25], ["O", "6h", 0.3829, 0.0555, 0.25], ["F", "4f", "1/3", "2/3", 0.0538]], "relaxed_in": "r²SCAN", "starting_structure": "a measured one from the Crystallography Open Database"}, "ground_state": {"method": "r²SCAN", "program": "our DFT code", "energy_above_hull_meV_per_atom": 0, "magnetic_order": "none"}, "notes_on_the_results": {"notes": ["Aligned by the mean electrostatic potential, HSE06's valence-band top lies 0.91 eV below r²SCAN's, and its conduction-band bottom 0.21 eV above r²SCAN's, whose gap is 7.18 eV with the supercell's settings. Unless it is said below, a deep level stays put while those edges move, so its depth changes by that edge's shift.", "The formation energies and levels are from single points in our DFT code with r²SCAN, at the same k-point, on the structures that VASP relaxed: the perfect cell's and the defect's at charges of +2, +1, 0, −1 and −2. The elements' energies are our DFT code's too, as the chemical potentials are. The structures, the spins, the orbitals that decide which states count and the relaxation that follows a capture are VASP's. So are r²SCAN's own gap and band edges above, and the energy by which the perfect crystal traps a carrier, which therefore compares only roughly with the energies here.", "At a charge of +2, it has 3 O at 1.74 Å and 2 F at 1.85 Å, where Al had 3 O at 1.79 Å and 2 F at 1.84 Å. At a charge of +1, with one unpaired electron and 91% of the atoms' spin on one V, it has 3 O at 1.78 to 1.84 Å and 2 F at 1.91 Å, where Al had 3 O at 1.79 Å and 2 F at 1.84 Å. At a charge of 0, with two unpaired electrons and 95% of the atoms' spin on one V, it has 3 O at 1.89 Å and 2 F at 2.00 Å, where Al had 3 O at 1.79 Å and 2 F at 1.84 Å. At a charge of −1, with three unpaired electrons and 96% of the atoms' spin on one V, it has 3 O at 2.00 to 2.06 Å and 2 F at 2.06 Å, where Al had 3 O at 1.79 Å and 2 F at 1.84 Å. At a charge of −2, with four unpaired electrons and 92% of the atoms' spin on one V, it has 3 O at 2.10 to 2.13 Å and 2 F at 2.14 Å, where Al had 3 O at 1.79 Å and 2 F at 1.84 Å.", "At a charge of +1 the defect can capture an electron from the conduction-band bottom, which frees 4.79 eV. The atoms then move, by 2.5 amu^½ Å in mass-weighted distance, and give 1.30 eV to phonons, so the emission peaks at 3.49 eV. Of that relaxation, 0.56 eV is the correction for the cell's size, mostly for the ions' polarisation beyond it. The motion and its forces are only those within the cell. By the forces that set off that motion, the phonons' mean energy is 96 meV, and so the Huang–Rhys factor is 14. That makes the band 0.83 eV wide at half its height in the cold, and 0.85 eV at 300 K. The two states' parabolas cross 2.3 eV up, which is the classical barrier to capture without light. Any error in HSE06's gap passes into these energies. Stiff modes rule the phonons' mean energy, so the Huang–Rhys factor is a lower bound. This isn't the light of a transition within V's own d or f shells, which wasn't calculated. The electron is taken from its band's edge, though by this method it first traps itself in this crystal, by 1.10 eV, which would lower the zero-phonon line by as much. In our tests in GaN, this method's emission peaks were 0.15 to 0.9 eV too low.", "Where V has a partly filled d or f shell, its levels are less sure, since r²SCAN misplaces such a shell. That near the conduction-band bottom, and at so high a charge, (−1/−2) may not lie in the gap at all, given the error of the correction for the cell's size.", "F₂ and O₂ are taken as no richer than at 1000 K and 1 bar, and all else is at 0 K. With the Fermi level less than 2.95 eV above the valence-band top, or less than 1.93 eV below the conduction-band bottom, its energy is below zero, so it would form until it had pushed the Fermi level back.", "By this method, the last electron at a charge of −2 is bound hardly more deeply, if at all, than one that traps itself in the perfect crystal, which gains 1.10 eV with its self-interaction avoided. So it may belong or pass to the host, and that charge may not be stable. Only the nearest neighbours are listed, so longer bonds may be left out. HSE06 often makes so wide a gap too narrow, by a few tenths of an eV or, in the widest, by over 2 eV, so levels may lie further from one edge or both than is given, and one just inside the true gap may be missed. The edges' error also passes into the formation energies of charged states, and of those with a shallow or localised carrier.", "The remaining notes are on the crystal's structure and ground state.", "The crystal's relaxation began in space group P-6 with 16 atoms in the primitive cell, and ended within 0.03 Å of the higher symmetry of space group P-62c."]}, "run_times": {"this_property": ["Our DFT code, r²SCAN single point, 7 runs: from 14 s (16 atoms, 75 k-points) to 67 s (64 atoms, 1 k-point, spin-polarised) on 4 vCPUs, summing to 3.9 min.", "Our DFT code, HSE06 single point with band energies (16 atoms, 32 k-points, bands at 2 k-points): 30 s on 16 vCPUs (AMD EPYC).", "Our DFT code, r²SCAN single point with band energies (16 atoms, 108 k-points, bands at 4 k-points): 13 s on 4 vCPUs (AMD EPYC).", "Our DFT code, r²SCAN DFPT Γ-point phonons, permittivity and Born charges with their ground state (16 atoms, 75 k-points, further k-points of its own for the field's response): 26 s on 16 vCPUs (AMD EPYC).", "pydefect, finite-size charge corrections, 25 runs: 2 to 4 s each on 4 vCPUs (AMD EPYC), summing to 69 s.", "Its runs, timed or not, include those on the perfect crystal, and any on an element, but not those behind its hull of competing phases."]}}